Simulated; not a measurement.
{"formula": "La2PdScO6", "space_group": "C2/m", "property": "electric field gradients and quadrupole couplings", "method": {"name": "r²SCAN", "program": "dft", "known_error": "In our tests on 74 crystals, none a known magnet or with a U, 83 quadrupole couplings lay typically 10% from the measured ones, but small ones can be far off, and in four salts with nearly degenerate d orbitals Fe's Mössbauer splittings were mostly 1.6 to 3 times too large."}, "notes": ["The gradients are for atoms at rest. Vzz is the tensor's principal value of largest size. A coupling is the size of eQVzz/h, for the isotope's tabulated quadrupole moment Q (Stone, IAEA, INDC(NDS)-0833, 2021). A site's number counts its element's sites in the structure's order.", "The gradients are those of the magnetic state, whose order, uneven filling of the orbitals or slight distortion can give a site a gradient or an asymmetry that the structure's symmetry forbids. Where it makes a site's atoms differ, the largest is given. An NQR line leaves out the hyperfine field of that order, which would split it.", "The remaining notes are on the crystal's structure and ground state.", "r²SCAN can choose the wrong magnetic order, or give one to a crystal that really has none."], "caution": "Some of these results are doubtful; see the notes after them.", "structure": {"cell": {"a": 10.051, "b": 5.572, "c": 5.657, "beta": 123.13}, "sites": [["La", "4i", 0.2538, 0, 0.7693], ["Pd", "2a", 0, 0, 0], ["Sc", "2d", 0, 0.5, 0.5], ["O", "4i", 0.263, 0, 0.3677], ["O", "8j", 0.0613, 0.2477, 0.8151]], "relaxed_in": "r²SCAN", "starting_structure": "a calculated one from the Alexandria database"}, "values": {"sites": {"La": {"Vzz_1e21_V_per_m2": -14.3, "asymmetry": 0.72, "isotope": "139La", "quadrupole_coupling_size_MHz": 71.1, "highest_NQR_line_MHz": 14.4}, "Pd": {"Vzz_1e21_V_per_m2": null}, "Sc": {"Vzz_1e21_V_per_m2": 1.67, "asymmetry": 0.93, "Vzz_axis": "along b", "isotope": "45Sc", "quadrupole_coupling_size_MHz": 8.9, "highest_NQR_line_MHz": 1.73}, "O1": {"Vzz_1e21_V_per_m2": 4.12, "asymmetry": 0.72, "isotope": "17O", "quadrupole_coupling_size_MHz": 2.55, "highest_NQR_line_MHz": 0.706}, "O2": {"Vzz_1e21_V_per_m2": 8.01, "asymmetry": 0.07, "isotope": "17O", "quadrupole_coupling_size_MHz": 4.96, "highest_NQR_line_MHz": 1.49}}}, "ground_state": {"method": "r²SCAN", "program": "dft", "energy_above_hull_meV_per_atom": 66, "magnetic_order": "antiferromagnetic"}, "notes_on_the_results": {"notes": ["In 10²¹ V/m², Vzz comes out as −7.43 (asymmetry 0.16) at Pd. That isn't given as a value, since it's what is left of large parts that cancel, on which our codes have disagreed.", "Where the asymmetry is near 1, Vzz's sign and axis say little.", "The remaining notes are on the crystal's structure and ground state.", "Without a U, the gap in r²SCAN of a compound with moments on an open d shell can be several times too narrow."]}, "run_times": {"this_property": ["r²SCAN single point with electric field gradients (20 atoms, 168 k-points, spin-polarised): 66 s on 16 vCPUs (AMD EPYC)."]}}